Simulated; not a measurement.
{"material": "amorphous Nb₀.₅Zr₀.₅O₁.₃₇N₀.₅₉ on monolayer WSe₂", "family": "amorphous insulators on monolayer channels", "design": {"channel": "WSe2", "host": "Nb", "guest": "Zr", "share": 0.5, "nitrogen": 0.3}, "what": "one cell of amorphous Nb₀.₅Zr₀.₅O₁.₃₇N₀.₅₉", "formula": "Nb17Zr17N19O48", "method": "Quenched from the melt with the learned potential PET-MAD, which also gave the vibrations, and relaxed with its cell in r²SCAN (our DFT code). The gap with vibrations is from one snapshot, so its difference from the gap at rest is noisy. A gap is at Γ. It passes over one filled level for every 20 anions, and up to as many empty ones that are spread over fewer than ten atoms. The optical permittivity is from r²SCAN in VASP.", "check_against_measurements": {"summary": "This method failed its check, against 20 barriers for holes by photoemission on MoS₂ and WS₂ of one or more layers. A change of insulator was 1.31 eV off (root mean square), where 0.5 was allowed and predicting no change gives 1.28. The values were 1.0 eV off, and the worst, one each of TiO₂ and ZnO, 2.5 eV. Three changes of channel on silica were 0.95 eV off, against 0.57. Six conduction edges by internal photoemission were from 0.4 eV too low to 1.4 eV too high. These figures are from before hydrogen was tethered to the anions in the melt. The channel's gap, which the barrier for electrons subtracts, is unchecked, as are the density, the permittivity and the bonds.", "properties": {}}, "caveats": ["By our own rule, a cell is partly crystallised if its cations' strongest Bragg peak is over half a perfect crystal's. Glassy ones have 0.15 to 0.4 of it, and some lie between.", "The hybrid's gaps of these glasses can miss those of real films by about 2 eV either way. Silica's is 9.9 eV against a measured 8.9 (Afanas'ev and Stesmans, 2000)."], "quench_ps": 14.1, "partly_crystallised": false, "gap_ev": {"r2scan": 2.578, "hse06": 3.404, "dielectric_dependent_pbe0": 3.647, "dielectric_dependent_pbe0_with_vibrations": 3.405}, "cations": {"Nb": {"anions_around": 5.706, "median_bond_angstrom": 2.012}, "Zr": {"anions_around": 6.235, "median_bond_angstrom": 2.151}}, "largest_force_left_ev_angstrom": 0.053, "structure_from_learned_potential": {"lattice_angstrom": [[11.195, 0.0, 0.0], [0.0, 11.195, 0.0], [0.0, 0.0, 11.195]], "sites_fractional": [["O", 0.7221, 0.2355, 0.8013], ["Nb", 0.2982, 0.5076, 0.9457], ["Nb", 0.0399, 0.2183, 0.3009], ["Nb", 0.5592, 0.4644, 0.4268], ["O", 0.0874, 0.541, 0.5243], ["O", 0.8121, 0.5991, 0.2451], ["O", 0.7663, 0.4946, 0.4601], ["Nb", 0.4706, 0.7292, 0.0182], ["Nb", 0.1546, 0.0427, 0.7885], ["Zr", 0.2359, 0.8692, 0.9964], ["O", 0.0834, 0.5044, 0.2788], ["N", 0.7339, 0.8123, 0.235], ["Nb", 0.0124, 0.3494, 0.9739], ["Zr", 0.1428, 0.4519, 0.6856], ["O", 0.8375, 0.3833, 0.6428], ["O", 0.4643, 0.2478, 0.1886], ["O", 0.8595, 0.9868, 0.366], ["O", 0.029, 0.8861, 0.5394], ["Zr", 0.9429, 0.5812, 0.3741], ["N", 0.2203, 0.3468, 0.5652], ["Zr", 0.3702, 0.1769, 0.02], ["Nb", 0.7783, 0.8543, 0.733], ["O", 0.4047, 0.4149, 0.3981], ["O", 0.2855, 0.0346, 0.1134], ["N", 0.1802, 0.291, 0.3304], ["O", 0.9133, 0.3257, 0.3623], ["O", 0.426, 0.1735, 0.5447], ["O", 0.2113, 0.7377, 0.6024], ["O", 0.6873, 0.7237, 0.6833], ["Nb", 0.5741, 0.9614, 0.9303], ["N", 0.2921, 0.6895, 0.0022], ["O", 0.7952, 0.9434, 0.5998], ["Zr", 0.2154, 0.4556, 0.4083], ["O", 0.9331, 0.191, 0.9205], ["O", 0.8365, 0.6773, 0.0128], ["N", 0.0088, 0.7238, 0.278], ["N", 0.2959, 0.5018, 0.7728], ["Nb", 0.9337, 0.0157, 0.5062], ["O", 0.7232, 0.9743, 0.8364], ["O", 0.5766, 0.5204, 0.5885], ["N", 0.2707, 0.1505, 0.8547], ["O", 0.8468, 0.1737, 0.562], ["Zr", 0.3316, 0.8605, 0.6287], ["O", 0.4386, 0.7295, 0.6854], ["O", 0.0553, 0.7196, 0.0382], ["N", 0.5339, 0.6512, 0.3865], ["Nb", 0.7322, 0.9968, 0.2325], ["O", 0.3292, 0.1045, 0.3486], ["O", 0.236, 0.8163, 0.195], ["Nb", 0.3936, 0.7436, 0.3395], ["O", 0.8925, 0.6583, 0.5443], ["N", 0.1218, 0.4908, 0.9816], ["Zr", 0.0398, 0.7279, 0.6283], ["N", 0.3891, 0.3557, 0.9788], ["O", 0.6395, 0.9908, 0.0758], ["N", 0.3477, 0.8711, 0.4339], ["O", 0.0071, 0.0882, 0.7078], ["N", 0.8874, 0.4527, 0.9839], ["N", 0.5956, 0.6068, 0.091], ["Nb", 0.7924, 0.3201, 0.482], ["N", 0.6306, 0.2962, 0.4444], ["N", 0.2547, 0.053, 0.6411], ["O", 0.2669, 0.6294, 0.3447], ["O", 0.0329, 0.3443, 0.7878], ["O", 0.8389, 0.5877, 0.8099], ["Zr", 0.4881, 0.4217, 0.1323], ["Zr", 0.1708, 0.6381, 0.1739], ["Zr", 0.2264, 0.9816, 0.2723], ["Zr", 0.4661, 0.567, 0.7298], ["N", 0.5142, 0.1408, 0.9108], ["Nb", 0.8884, 0.7593, 0.1623], ["Zr", 0.4999, 0.1771, 0.3634], ["O", 0.6332, 0.3831, 0.0085], ["Nb", 0.9799, 0.6065, 0.924], ["O", 0.9355, 0.8118, 0.7644], ["Nb", 0.5819, 0.2963, 0.8624], ["O", 0.829, 0.1286, 0.1765], ["N", 0.0678, 0.1135, 0.4402], ["Nb", 0.4027, 0.1337, 0.7169], ["O", 0.4711, 0.9835, 0.7292], ["O", 0.6157, 0.4664, 0.2664], ["Zr", 0.7578, 0.5606, 0.6449], ["N", 0.4176, 0.8962, 0.9776], ["O", 0.0952, 0.9941, 0.9561], ["O", 0.607, 0.7842, 0.9182], ["O", 0.0367, 0.2575, 0.1162], ["O", 0.3342, 0.5161, 0.1467], ["O", 0.896, 0.9156, 0.0965], ["Zr", 0.2375, 0.1805, 0.4947], ["O", 0.4754, 0.3033, 0.7342], ["O", 0.4699, 0.5832, 0.9101], ["O", 0.2236, 0.8833, 0.8038], ["Zr", 0.9641, 0.0773, 0.0637], ["Zr", 0.8917, 0.2287, 0.7402], ["Nb", 0.644, 0.6621, 0.2454], ["N", 0.6093, 0.0466, 0.3277], ["O", 0.637, 0.4821, 0.7951], ["O", 0.0637, 0.611, 0.7739], ["O", 0.0721, 0.0571, 0.215], ["O", 0.4823, 0.7758, 0.1919], ["Zr", 0.7106, 0.5444, 0.952]]}, "structure_after_r2scan": {"lattice_angstrom": [[10.979, -0.237, 0.045], [-0.237, 11.502, 0.147], [0.045, 0.147, 11.011]], "sites_fractional": [["O", 0.7174, 0.2416, 0.8287], ["Nb", 0.315, 0.5166, 0.9287], ["Nb", 0.0249, 0.1999, 0.3066], ["Nb", 0.5623, 0.4589, 0.4236], ["O", 0.0839, 0.5205, 0.5101], ["O", 0.8119, 0.6128, 0.2548], ["O", 0.7717, 0.4864, 0.4628], ["Nb", 0.4846, 0.7361, 0.007], ["Nb", 0.1432, 0.0413, 0.784], ["Zr", 0.2436, 0.8636, 0.9867], ["O", 0.076, 0.5058, 0.2673], ["N", 0.7371, 0.8169, 0.2357], ["Nb", 0.0239, 0.3471, 0.9757], ["Zr", 0.147, 0.4542, 0.6748], ["O", 0.8364, 0.3757, 0.6472], ["O", 0.4524, 0.2452, 0.1872], ["O", 0.8509, 0.9821, 0.3828], ["O", 0.0249, 0.9052, 0.5685], ["Zr", 0.9503, 0.5859, 0.3763], ["N", 0.2301, 0.3505, 0.56], ["Zr", 0.3546, 0.1847, 0.0202], ["Nb", 0.7524, 0.8393, 0.7619], ["O", 0.408, 0.4118, 0.3685], ["O", 0.2928, 0.028, 0.1039], ["N", 0.1683, 0.2845, 0.3283], ["O", 0.8997, 0.31, 0.3573], ["O", 0.4227, 0.171, 0.5394], ["O", 0.1953, 0.7427, 0.5908], ["O", 0.6738, 0.6943, 0.7015], ["Nb", 0.5775, 0.99, 0.9237], ["N", 0.3089, 0.6866, 0.9989], ["O", 0.7771, 0.9154, 0.6145], ["Zr", 0.2121, 0.4471, 0.3917], ["O", 0.9382, 0.1892, 0.9275], ["O", 0.8483, 0.6652, 0.0199], ["N", 0.0173, 0.7288, 0.2777], ["N", 0.3089, 0.5196, 0.756], ["Nb", 0.9114, 0.0159, 0.5296], ["O", 0.7242, 0.9936, 0.8264], ["O", 0.5766, 0.5118, 0.5882], ["N", 0.259, 0.152, 0.8516], ["O", 0.8207, 0.1675, 0.5761], ["Zr", 0.3143, 0.871, 0.6145], ["O", 0.4392, 0.7617, 0.6603], ["O", 0.0706, 0.7193, 0.0307], ["N", 0.5292, 0.6496, 0.3865], ["Nb", 0.7354, 0.9942, 0.2344], ["O", 0.3177, 0.1058, 0.3465], ["O", 0.2506, 0.8092, 0.1895], ["Nb", 0.3927, 0.7459, 0.3336], ["O", 0.8994, 0.6547, 0.5556], ["N", 0.1332, 0.4932, 0.9708], ["Zr", 0.0275, 0.7462, 0.6476], ["N", 0.3957, 0.3677, 0.9721], ["O", 0.6491, 0.0044, 0.0719], ["N", 0.3424, 0.8747, 0.4185], ["O", 0.99, 0.0868, 0.7164], ["N", 0.8963, 0.4427, 0.9957], ["N", 0.5971, 0.6124, 0.0847], ["Nb", 0.7885, 0.3136, 0.4845], ["N", 0.6234, 0.2979, 0.439], ["N", 0.2471, 0.0522, 0.6387], ["O", 0.2673, 0.6272, 0.3424], ["O", 0.0354, 0.344, 0.7854], ["O", 0.8472, 0.5718, 0.815], ["Zr", 0.4756, 0.419, 0.1487], ["Zr", 0.1804, 0.6339, 0.1663], ["Zr", 0.235, 0.9707, 0.2685], ["Zr", 0.4832, 0.6088, 0.7087], ["N", 0.4996, 0.1478, 0.918], ["Nb", 0.8942, 0.7607, 0.1623], ["Zr", 0.4969, 0.1698, 0.3619], ["O", 0.6285, 0.382, 0.0263], ["Nb", 0.9923, 0.5997, 0.9253], ["O", 0.913, 0.8039, 0.7914], ["Nb", 0.5737, 0.3122, 0.8671], ["O", 0.8546, 0.1241, 0.1921], ["N", 0.0462, 0.1248, 0.4613], ["Nb", 0.3991, 0.138, 0.7209], ["O", 0.4746, 0.9995, 0.734], ["O", 0.6215, 0.4763, 0.2631], ["Zr", 0.764, 0.5464, 0.6503], ["N", 0.4272, 0.8929, 0.9669], ["O", 0.0995, 0.984, 0.9563], ["O", 0.6264, 0.8076, 0.9021], ["O", 0.0668, 0.2446, 0.1073], ["O", 0.322, 0.5083, 0.1504], ["O", 0.8995, 0.9152, 0.0943], ["Zr", 0.2304, 0.1871, 0.4919], ["O", 0.4771, 0.2955, 0.7275], ["O", 0.4856, 0.6054, 0.8888], ["O", 0.2097, 0.8789, 0.7948], ["Zr", 0.9794, 0.0723, 0.0641], ["Zr", 0.8806, 0.2262, 0.7519], ["Nb", 0.6409, 0.6681, 0.2445], ["N", 0.6088, 0.0452, 0.324], ["O", 0.6409, 0.4683, 0.8037], ["O", 0.0722, 0.6144, 0.7712], ["O", 0.0781, 0.0461, 0.2282], ["O", 0.4918, 0.7769, 0.1872], ["Zr", 0.7214, 0.5294, 0.9657]]}, "run_times": ["r²SCAN and HSE06 on the channel in our DFT code, 2 runs (3 to 12 atoms): 24 to 45 s each on 16 vCPUs (AMD EPYC, Intel Xeon).", "melt, quench and vibrations of the glass with PET-MAD, 6 runs (101 atoms): 1,471 to 3,587 s each on 4 vCPUs (AMD EPYC).", "r²SCAN relaxation of the glass in our DFT code, 6 runs (101 atoms): 143 to 1,300 s each on 16 vCPUs (AMD EPYC, Intel Xeon).", "levels of the glass in our DFT code, once with HSE06 and twice with dielectric-dependent PBE0, 6 runs (101 atoms): 214 to 503 s each on 16 vCPUs (AMD EPYC, Intel Xeon).", "melt and quench of the film with PET-MAD, 16 runs (130 atoms): 1,926 to 2,687 s each on 4 vCPUs (AMD EPYC).", "relaxation of the sheet on the film with PET-MAD and D3, 16 runs (166 atoms): 415 to 777 s each on 4 vCPUs (AMD EPYC).", "r²SCAN+rVV10 relaxation of the stack in our DFT code, 16 runs (166 atoms): 71 to 178 s each on 16 vCPUs (AMD EPYC, Intel Xeon)."]}